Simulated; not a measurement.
{"formula": "TiNbPd", "space_group": "P4/nmm", "property": "plasma frequency and Fermi velocity", "method": {"name": "r²SCAN", "program": "The DFT code and BoltzTraP2 26.3.1", "known_error": "In our tests on 28 metals, its plasma frequencies missed the measured ones by 13% in the median and were mostly too high, most of all in the magnets Fe and FeSn, at 1.7 and 2.6 times the measured."}, "notes": ["BoltzTraP2 interpolated the bands from 3318 irreducible k-points. The sums over the Fermi surface are at 300 K, without spin–orbit coupling. The plasma frequency is Drude's, unscreened. All electrons are taken to have one mean free path λ, which isn't calculated. Correlations that make electrons heavier are left out."], "values": {"plasma_frequency_eV": 4.05, "rms_fermi_velocity_1e5_m_per_s": 3.28, "resistivity_times_mean_free_path_1e-16_ohm_m2": 11.0, "lowest_plasma_frequency_eV": 3.22, "highest_plasma_frequency_eV": 4.41, "resistivity_times_mean_free_path_along_best_axis_1e-16_ohm_m2": 9.56, "resistivity_times_mean_free_path_along_worst_axis_1e-16_ohm_m2": 15.9}, "structure": {"origin_choice": 2, "cell": {"a": 3.289, "c": 9.105}, "sites": [["Ti", "2c", 0.25, 0.25, 0.2317], ["Nb", "2c", 0.25, 0.25, 0.5801], ["Pd", "2c", 0.25, 0.25, 0.9104]], "relaxed_in": "r²SCAN", "starting_structure": "a calculated one from the Alexandria database"}, "ground_state": {"method": "r²SCAN", "program": "dft", "energy_above_hull_meV_per_atom": 16, "magnetic_order": "none"}, "notes_on_the_results": {"notes": ["The plasma frequency is 4.41 eV in the ab plane and 3.22 along c, with a root mean square of 4.05. On their own k-mesh, these sums have 0.96 states per eV and atom at the Fermi level.", "The resistivity times λ is 9.56 × 10⁻¹⁶ Ω m² in the ab plane and 15.9 along c, with a harmonic mean of 11.0."]}, "run_times": {"this_property": ["r²SCAN single point with band energies, 6 runs (6 atoms, 432 k-points): from 11 s (bands at 84 k-points) to 28 s (bands at 320 k-points) on 4 vCPUs (AMD EPYC), summing to 2.2 min.", "r²SCAN single point with band energies, 4 runs (6 atoms, 432 k-points): from 9 s (bands at 480 k-points) to 14 s (bands at 1,659 k-points) on 16 vCPUs (AMD EPYC), summing to 46 s.", "BoltzTraP2, band interpolation and Boltzmann transport, 4 runs (6 atoms, 6 bands): from 3 s (84 irreducible k-points) to 10 s (1,245 irreducible k-points) on 4 vCPUs (AMD EPYC), summing to 21 s.", "BoltzTraP2, band interpolation and Boltzmann transport (6 atoms, 6 bands, 3,318 irreducible k-points): 59 s on 32 vCPUs (AMD EPYC).", "Together these used 54 vCPU-minutes."]}}